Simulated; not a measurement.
{"formula": "SrIr3Si2", "space_group": "P6/mmm", "property": "orbital make-up of the electronic states", "method": {"name": "r²SCAN, with Löwdin's projections of the states", "program": "our DFT code", "known_error": "In our tests on 61 crystals, our DFT code and VASP agreed within 0.05 eV on a centre and 1 point on a share nine times in ten, but another choice of orbitals often changes a share by 10 to 60% of itself, and typically moves a centre by 0.1 eV, or by 0.3 for an early metal's d and 0.7 for a metal's p."}, "notes": ["Our DFT code projects the states on free atoms' orbitals, made orthogonal by Löwdin's method, and our own script averages over energy, so counts and shares are approximate.", "A shell's centre is the mean energy of the middle 80% of its filled states, over all its element's atoms, and its marks are the means around their 10% and 90% points. Its count includes its share of the bonds, so a formally empty shell has one too.", "Energies are from the Fermi level, and states are counted down to −12 eV, or −17 for Si 3p. A shell may have gaps between its marks, so its centre is a mean and needn't be a level. Weight in a distant band can pull a mark far out, and the centre too.", "Densities of states are of both spins, and are converged to about 5%, except beside narrow peaks and in dips. Those at the Fermi level are averaged over about 0.1 eV, so beside a steep edge they take in its tail.", "The rest of the states lies in shells that aren't named, such as most elements' outer s, or in no orbital, as between the atoms. Most metals' empty p shells aren't projected on, so their neighbours' counts and shares take in part of that weight.", "The empty d shell of Sr is projected on for the shares, and not for the counts.", "The d shell of Sr is wide enough to take in part of the neighbours' states, so its weight at the Fermi level can be too high.", "These states are calculated without spin–orbit coupling, which would split Ir 5d."], "structure": {"cell": {"a": 5.685, "c": 3.601}, "sites": [["Sr", "1a", 0, 0, 0], ["Ir", "3g", 0.5, 0, 0.5], ["Si", "2c", "1/3", "2/3", 0]], "relaxed_in": "r²SCAN", "starting_structure": "a calculated one from the Open Quantum Materials Database"}, "values": {"filled_shells": {"Ir 5d": {"electrons_per_atom": 8.2, "centre_eV": -3.03, "lower_mark_eV": -6.0, "upper_mark_eV": -1.1}, "Si 3p": {"electrons_per_atom": 2.8, "centre_eV": -4.59, "lower_mark_eV": -7.3, "upper_mark_eV": -1.2}}, "states_at_the_fermi_level_per_eV_per_atom": 0.32, "mean_states_per_eV_per_atom_in_ranges_from_the_fermi_level": {"−1.5 to 0 eV": 0.7, "−0.3 to 0 eV": 0.28, "0 to 0.3 eV": 0.33, "0 to 1.5 eV": 0.26}, "shares_at_the_fermi_level_percent": {"Ir 5d": 50, "Si 3p": 21, "Sr 4d": 10, "the rest": 20}, "states_at_the_fermi_level_per_eV_per_atom_of_its_element": {"Sr 4d": 0.19, "Ir 5d": 0.32, "Si 3p": 0.2}}, "ground_state": {"method": "r²SCAN", "program": "our DFT code", "energy_above_hull_meV_per_atom": 21, "magnetic_order": "none"}, "notes_on_the_results": {"notes": ["Within 1.5 eV of the Fermi level the density of states, per eV and atom and averaged over about 0.1 eV, is highest (1.19) at the lower end of that range. Within 1.5 eV of the Fermi level it is lowest (0.21) at +1.25 eV.", "The remaining notes are on the crystal's structure and ground state.", "The crystal lies 21 meV per atom above another structure of this formula, one built by analogy with a form of PrIr₃Si₂, in space group Imma."]}, "run_times": {"this_property": ["Our DFT code, r²SCAN single point with density of states, 2 runs (6 atoms, 490 k-points, 3,042-point k-mesh for the density of states): 22 to 28 s each on 4 vCPUs (AMD EPYC).", "Of these, the runs added for the analysis of the shells (methods run: r²SCAN) used 1.9 vCPU-minutes.", "Of these, the runs added for the analysis of the Fermi level (methods run: r²SCAN) used 88 vCPU-seconds.", "A calculation may also rest on runs that weren't added for it."]}}